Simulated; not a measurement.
{"formula": "MnWO4", "space_group": "P2/c", "property": "how the gap and the moments change with volume and pressure", "method": {"name": "a calculation under pressure, starting from the crystal as relaxed in rVV10", "program": "VASP 6.6.1", "run_in": "rVV10", "as_run": ["VASP calculated the response to pressure, in rVV10."], "in_general": "The crystal is held at 2% less and more volume, or 1% if its gap is narrow, with its shape and atoms relaxed, in the ground state's own method and magnetic order. The gap is that method's own, and not a hybrid's. No slope counts where the two sides differ widely, as when another band edge or spin state takes over. Our DFT code or VASP gives each cell's forces, stress, moments and levels. Our DFT code relaxes the atoms, and our own scripts do so for VASP, whose stress they correct for its cutoff. They also choose the cells and take differences."}, "structure": {"cell": {"a": 4.771, "b": 5.792, "c": 5.044, "beta": 90.97}, "sites": [["Mn", "2e", 0, 0.177, 0.25], ["W", "2f", 0.5, 0.6794, 0.25], ["O", "4g", 0.2428, 0.1235, 0.5992], ["O", "4g", 0.2829, 0.3935, 0.0616]], "relaxed_in": "rVV10", "starting_structure": "a measured one from the Crystallography Open Database"}, "values": {"gap's_slope_with_the_logarithm_of_the_volume_in_eV": 4.06, "gap's_slope_with_pressure_in_meV_per_GPa": -31.6, "least_direct_gap's_slope_with_the_logarithm_of_the_volume_in_eV": 4.1, "growth_of_the_moments_for_1%_more_volume_in_%": 0.34, "bulk_modulus_under_hydrostatic_pressure_in_GPa": 128}, "notes_on_the_results": {"notes": ["VASP calculated the response to pressure, in rVV10.", "Under pressure: with 2% less and more volume (steps of 0.02 in ln V), and the shape and atoms relaxed, in the same magnetic order, the pressure changes by +2.70 and −2.44 GPa, which is a bulk modulus of 128 GPa. Each 1% of volume changes a by 0.38%, b by 0.42% and c by 0.19%.", "The rVV10 gap changes by −81 meV when squeezed and by +81 meV when stretched, so dE/d ln V is 4.06 eV and dE/dP is −31.6 meV per GPa.", "The least direct gap changes by −83 meV when squeezed and by +81 meV when stretched, so its dE/d ln V is 4.10 eV and its dE/dP is −31.9 meV per GPa.", "The integral of the spin density's size, which is 0.78 μB per atom, changes by −0.70% when squeezed and by +0.64% when stretched, so d ln m/d ln V is 0.34."]}, "run_times": {"this_calculation": ["The learned potential PET-OMat, finite-difference Hessian to precondition DFT's relaxation, 7 runs (24 atoms): 11 to 13 s each on 4 vCPUs (AMD EPYC), summing to 83 s.", "VASP, rVV10 relaxation in a fixed cell, 7 runs (24 atoms, 144 k-points, spin-polarised): from 14 min (2 steps) to 1.8 h (4 steps) on 32 vCPUs, summing to 4.5 h.", "VASP, rVV10 single point with band energies, 3 runs (24 atoms, 144 k-points, spin-polarised): from 18 min (bands at 63 k-points) to 51 min (bands at 46 k-points) on 32 vCPUs (AMD EPYC), summing to 87 min.", "Together these used 191 vCPU-hours."]}}